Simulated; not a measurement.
{"formula": "Ca2OsO6", "space_group": "P4_2/mnm", "property": "orbital make-up of the electronic states", "method": {"name": "r²SCAN, with Löwdin's projections of the states", "program": "our DFT code", "known_error": "In our tests on 61 crystals, our DFT code and VASP agreed within 0.05 eV on a centre and 1 point on a share nine times in ten, but another choice of orbitals often changes a share by 10 to 60% of itself, and typically moves a centre by 0.1 eV, or by 0.3 for an early metal's d and 0.7 for a metal's p."}, "notes": ["Our DFT code projects the states on free atoms' orbitals, made orthogonal by Löwdin's method, and our own script averages over energy, so counts and shares are approximate.", "A shell's centre is the mean energy of the middle 80% of its filled states, over all its element's atoms, and its marks are the means around their 10% and 90% points. Its count includes its share of the bonds, so a formally empty shell has one too.", "What a shell has below the lowest energy that is counted, as in the 2s bands of N, O and F, is left out, so its count can be short.", "Energies are from the valence-band top, and states are counted down to −12 eV. A shell may have gaps between its marks, so its centre is a mean and needn't be a level. Weight in a distant band can pull a mark far out, and the centre too.", "The shares of the highest filled and the lowest empty state are means over any states that are degenerate with them. Those within 0.3 eV can differ, since a flatter band nearby can outweigh that state.", "The rest of the states lies in shells that aren't named, such as most elements' outer s, or in no orbital, as between the atoms. Most metals' empty p shells aren't projected on, so their neighbours' counts and shares take in part of that weight.", "The empty d shell of Ca is projected on for the shares, and not for the counts.", "The d shell of Ca is wide enough to take in part of the neighbours' states, so its weight in the filled states can be too high.", "These states are calculated without spin–orbit coupling, which would split Os 5d.", "The remaining notes are on the crystal's structure and ground state.", "The gap in r²SCAN is typically 20 to 30% too narrow, by our tests."], "structure": {"cell": {"a": 5, "c": 9.883}, "sites": [["Ca", "4e", 0, 0, 0.3319], ["Os", "2a", 0, 0, 0], ["O", "4f", 0.2605, 0.2605, 0], ["O", "8j", 0.3194, 0.3194, 0.3649]], "relaxed_in": "r²SCAN", "starting_structure": "a calculated one from the Open Quantum Materials Database"}, "values": {"filled_shells": {"Os 5d": {"electrons_per_atom": 4.6, "centre_eV": -5.78, "lower_mark_eV": -6.2, "upper_mark_eV": -5.3}, "O 2p": {"electrons_per_atom": 4.9, "centre_eV": -2.33, "lower_mark_eV": -5.7, "upper_mark_eV": -0.6}}, "shares_within_0.3_eV_of_the_valence_band_top_percent": {"O 2p": 98, "Ca 3d": 1, "Os 5d": 1, "the rest": 1}, "shares_within_0.3_eV_of_the_conduction_band_bottom_percent": {"O 2p": 46, "Os 5d": 45, "Ca 3d": 6, "the rest": 4}, "shares_of_the_highest_filled_state_percent": {"O 2p": 100}, "shares_of_the_lowest_empty_state_percent": {"O 2p": 43, "Os 5d": 43, "Ca 3d": 12, "the rest": 2}}, "ground_state": {"method": "r²SCAN", "program": "our DFT code", "energy_above_hull_meV_per_atom": 0, "magnetic_order": "none"}, "run_times": {"this_property": ["Our DFT code, r²SCAN single point with density of states, 2 runs (18 atoms, 75 k-points, 726-point k-mesh for the density of states): 12 to 15 s each on 16 vCPUs (AMD EPYC).", "Of these, the runs added for the analysis of the shells (methods run: r²SCAN) used 4.0 vCPU-minutes.", "Of these, the runs added for the analysis of the band edges (methods run: r²SCAN) used 3.2 vCPU-minutes.", "A calculation may also rest on runs that weren't added for it."]}}